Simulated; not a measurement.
{"material": "amorphous SiO₂/largely crystalline HfO₂ with an oxide layer of 75% Ce and 25% Sr", "family": "dipole layers between amorphous silica and largely crystalline hafnia", "design": {"dopant": "Sr", "codopant": "Ce", "share": 75}, "added_cations_1e14_per_cm2": {"Ce": 5.44, "Sr": 1.81}, "method": "Learned potentials made this structure. NEP89 quenched the two films, and PET-MAD relaxed them, and then, with every mass set to 25 u, melted the middle of the stack at 5000 K, held it at 3200 K for 4.5 ps, cooled it to 1400 K in 9 ps and then to 100 K, and relaxed it. r²SCAN at 500 eV (PAW, Γ point, dipole correction) then relaxed it for up to 12 steps, towards 0.12 eV/Å. Atoms tagged 0 stayed where the potentials put them, and those tagged 2 moved as one body. The undoped stacks' and crystalline oxides' values were calculated beforehand in the DFT code, with the same PAW files. A threshold shift is the vacuum step of a blank, which is the same stack with a layer of HfO₂, less this stack's.", "check_against_measurements": "This method missed its check: for six elements, differences between mean shifts were 0.32 V off, where 0.25 was allowed and predicting no change gives 0.44. That supports a large change's direction, and not its size. The other quantities are unchecked. No measured shift was compared for Ce. Measured with Sr alone, in other stacks: the most negative of five caps of unknown dose (Kirsch et al., Applied Physics Letters, 2008), whose shifts were 0.25 to 0.6 V in size (Sivasubramani et al., VLSI Symposium 2007).", "limits": "There is no silicon channel, gate metal or fixed charge, and the layer was put at the interface by hand. The potentials have no explicit long-range electrostatics. PET-MAD's energies favour large dipoles more than r²SCAN's do, so it probably exaggerates differences between layers. The slab's free faces can set its gap. The melt's height is fixed by an assumed volume for each oxide, which the added thickness mostly repeats.", "note": "This is one small glass. Its step scatters from glass to glass by 0.6 to 1.2 V, depending on the layer, so only the mean of many is a prediction. A state's shares are as the DFT code divides it among the atoms, and another division would give other shares.", "zero_of_the_shifts": "The blank only adds HfO₂ to HfO₂, which should shift nothing, yet its vacuum step lies 0.26 ± 0.05 V from that of the stack with no layer, for an unknown cause. So the zero of these shifts is unsure by about that much, and those from the blank were mostly more negative than the measured ones.", "threshold_shift_of_all_cells_V": {"mean": -0.599, "standard_error": 0.063, "cells": 122, "mean_from_the_stack_with_no_layer": -0.347}, "r2SCAN": {"vacuum_step_hafnia_less_silica_eV": -0.57, "slab_gap_eV": 1.441, "highest_filled_state_shares": {"Si": 0.0, "O": 0.93, "Hf": 0.03, "Ce": 0.03, "Sr": 0.0}, "lowest_empty_state_shares": {"Si": 0.0, "O": 0.03, "Hf": 0.0, "Ce": 0.97, "Sr": 0.0}, "threshold_shift_V": -1.208, "largest_force_left_eV_per_angstrom": 0.092, "dopants": {"Ce": {"effective_coordination_number": 5.45, "oxygen_bond_angstrom": 2.237, "share_of_its_oxygens_on_Si": 0.25, "share_of_its_oxygens_on_Hf": 0.71}, "Sr": {"effective_coordination_number": 5.43, "oxygen_bond_angstrom": 2.567, "share_of_its_oxygens_on_Si": 0.69, "share_of_its_oxygens_on_Hf": 0.38}}, "Si_O_Si_bridges": 42, "oxygens_on_one_Si": 12, "O_O_bonds": 0}, "structure_from_the_learned_potentials": {"cell_angstrom": [10.5, 10.5, 29.0], "elements": "Si O O Si O O O O O O O O O O Si O O O O Si O Si O Si O O O Si O O Si O Si Si O O O O O Si O O Si Si Si Si Si O O O O O O Si Si O O O Si Si Si Si O O O O O O Si Si O O O O O Hf O O Hf Hf O O O Hf Hf O Hf O Hf O O Hf O O O O O O O O O O Hf Hf O Hf O Hf Hf Hf O O Hf O O O O O O O O Hf O O O O O O Hf O O Hf O Hf Hf O Hf O Hf Hf Hf O O O Ce O Ce O O O O O O Sr O Ce O O Ce O O Sr O Ce O Ce", "tags": "0110000011001011011111110101001001100110111010111110011011000011000001101222211212122212221112222212212111211111211122111211212112221111222121221111111111111111111111", "positions_angstrom": [[5.218, 5.362, 7.848], [1.754, 6.177, 10.718], [8.358, 3.675, 9.281], [4.324, 3.213, 5.959], [1.137, 1.319, 5.775], [6.629, 0.207, 5.978], [0.399, 10.289, 7.929], [4.559, 6.758, 7.289], [2.932, 4.192, 9.783], [0.006, 7.17, 12.247], [2.836, 3.386, 5.318], [2.194, 7.564, 6.505], [0.803, 8.226, 9.873], [7.838, 1.337, 8.095], [1.776, 3.217, 9.204], [9.63, 6.07, 9.901], [4.456, 1.588, 6.088], [9.184, 9.419, 9.756], [6.556, 6.888, 11.405], [3.869, 6.389, 16.524], [5.535, 5.464, 9.403], [4.478, 9.752, 9.28], [3.672, 10.496, 10.47], [5.843, 2.632, 11.568], [0.028, 6.51, 5.357], [4.461, 5.544, 17.767], [10.154, 7.907, 7.51], [0.31, 6.866, 10.707], [5.563, 3.87, 5.083], [4.366, 4.037, 7.382], [3.06, 1.365, 11.111], [4.326, 9.26, 6.137], [7.028, 4.199, 5.785], [9.555, 4.73, 8.963], [9.84, 10.254, 12.443], [3.38, 8.829, 8.501], [7.637, 2.713, 5.993], [5.547, 8.836, 10.054], [6.418, 2.004, 12.872], [1.472, 2.885, 6.054], [4.116, 5.826, 11.565], [7.484, 9.467, 11.682], [6.208, 8.488, 11.508], [0.607, 7.782, 6.187], [2.754, 5.024, 11.182], [0.201, 0.11, 6.308], [8.808, 10.231, 11.144], [6.151, 4.275, 11.719], [2.329, 0.966, 12.482], [3.092, 8.958, 14.645], [0.473, 1.036, 14.636], [1.792, 2.91, 7.645], [9.182, 0.542, 5.997], [5.628, 5.628, 11.003], [7.859, 2.129, 9.503], [9.522, 5.233, 7.406], [6.358, 2.208, 10.081], [1.947, 1.85, 10.035], [10.381, 8.952, 8.742], [7.81, 1.194, 6.493], [5.103, 0.162, 6.53], [3.623, 8.076, 7.076], [0.348, 3.9, 9.443], [8.693, 1.272, 10.613], [5.194, 0.178, 8.137], [0.514, 9.245, 5.473], [6.644, 5.122, 7.08], [0.252, 3.848, 5.581], [9.777, 5.136, 5.819], [10.032, 10.267, 14.124], [1.919, 5.565, 18.966], [8.309, 4.967, 5.097], [4.215, 8.017, 16.927], [5.413, 8.459, 22.092], [5.414, 5.74, 21.908], [1.916, 6.994, 23.489], [1.915, 5.74, 21.908], [6.927, 4.808, 16.466], [5.121, 5.588, 19.711], [5.411, 1.739, 23.481], [7.662, 9.519, 20.215], [3.661, 0.446, 23.846], [0.631, 4.043, 14.797], [7.162, 9.576, 22.378], [0.163, 4.331, 22.395], [1.91, 3.214, 22.099], [7.388, 10.154, 16.458], [7.16, 2.886, 23.915], [8.91, 1.739, 23.483], [8.913, 3.217, 22.102], [1.437, 3.312, 17.677], [4.614, 1.275, 16.618], [9.28, 3.47, 17.433], [7.162, 8.14, 23.911], [1.906, 0.49, 21.894], [8.917, 5.745, 21.914], [8.91, 0.492, 21.895], [1.915, 8.461, 22.091], [3.682, 4.281, 20.333], [0.161, 2.885, 23.917], [5.411, 0.488, 21.893], [5.034, 2.47, 18.278], [3.663, 4.329, 22.388], [8.289, 7.726, 19.369], [4.718, 6.34, 15.124], [1.962, 3.391, 19.62], [3.664, 8.142, 23.91], [1.761, 7.104, 20.128], [7.922, 6.578, 16.302], [5.155, 1.13, 19.811], [6.937, 8.167, 15.515], [8.621, 0.77, 17.8], [5.414, 6.992, 23.49], [7.165, 1.712, 19.878], [3.813, 7.155, 20.204], [8.5, 5.859, 14.444], [7.16, 0.444, 23.85], [3.666, 5.697, 23.862], [8.315, 5.952, 18.29], [3.813, 9.905, 20.245], [2.253, 8.537, 18.755], [3.664, 9.577, 22.374], [6.735, 4.466, 20.016], [5.457, 10.204, 15.616], [7.164, 5.697, 23.868], [5.636, 10.291, 18.359], [8.914, 8.463, 22.1], [0.347, 1.588, 19.336], [8.919, 0.591, 19.803], [5.413, 3.213, 22.096], [0.171, 5.698, 23.871], [1.91, 1.739, 23.482], [0.223, 4.171, 20.269], [4.541, 8.573, 18.872], [5.044, 8.39, 14.752], [9.992, 6.649, 16.355], [0.165, 9.579, 22.376], [0.158, 0.444, 23.851], [8.916, 6.996, 23.496], [1.819, 0.08, 19.338], [7.163, 4.331, 22.393], [0.12, 9.732, 20.283], [3.661, 2.886, 23.911], [0.168, 8.142, 23.91], [0.01, 6.064, 14.302], [5.198, 8.648, 12.758], [1.847, 8.833, 16.375], [6.186, 7.382, 19.28], [8.233, 8.552, 17.619], [3.832, 2.473, 15.218], [0.634, 10.229, 17.487], [3.068, 0.234, 17.441], [0.366, 8.902, 14.473], [6.145, 3.75, 14.475], [2.269, 6.5, 16.233], [0.024, 1.786, 16.991], [2.166, 4.21, 12.435], [10.282, 7.102, 19.586], [2.024, 2.672, 14.018], [4.21, 2.449, 11.43], [6.651, 1.792, 16.369], [2.041, 9.017, 12.457], [8.675, 10.411, 14.993], [7.156, 3.325, 18.043], [3.062, 1.699, 19.799], [10.432, 5.269, 18.147]]}, "structure_after_r2SCAN": {"cell_angstrom": [10.5, 10.5, 29.0], "elements": "Si O O Si O O O O O O O O O O Si O O O O Si O Si O Si O O O Si O O Si O Si Si O O O O O Si O O Si Si Si Si Si O O O O O O Si Si O O O Si Si Si Si O O O O O O Si Si O O O O O Hf O O Hf Hf O O O Hf Hf O Hf O Hf O O Hf O O O O O O O O O O Hf Hf O Hf O Hf Hf Hf O O Hf O O O O O O O O Hf O O O O O O Hf O O Hf O Hf Hf O Hf O Hf Hf Hf O O O Ce O Ce O O O O O O Sr O Ce O O Ce O O Sr O Ce O Ce", "tags": "0110000011001011011111110101001001100110111010111110011011000011000001101222211212122212221112222212212111211111211122111211212112221111222121221111111111111111111111", "positions_angstrom": [[5.218, 5.362, 7.848], [1.744, 6.232, 10.706], [8.341, 3.69, 9.27], [4.324, 3.213, 5.959], [1.137, 1.319, 5.775], [6.629, 0.207, 5.978], [0.399, 10.289, 7.929], [4.559, 6.758, 7.289], [2.914, 4.249, 9.734], [-0.077, 7.191, 12.192], [2.836, 3.386, 5.318], [2.194, 7.564, 6.505], [0.787, 8.26, 9.887], [7.838, 1.337, 8.095], [1.772, 3.242, 9.193], [9.616, 6.084, 9.864], [4.456, 1.588, 6.088], [9.132, 9.408, 9.692], [6.557, 6.892, 11.391], [3.545, 6.347, 16.243], [5.544, 5.468, 9.393], [4.479, 9.75, 9.265], [3.699, 10.513, 10.456], [5.833, 2.635, 11.52], [0.028, 6.51, 5.357], [4.102, 5.489, 17.489], [10.154, 7.907, 7.51], [0.282, 6.872, 10.678], [5.563, 3.87, 5.083], [4.366, 4.037, 7.382], [3.075, 1.384, 11.076], [4.326, 9.26, 6.137], [7.028, 4.199, 5.785], [9.545, 4.729, 8.954], [9.777, 10.227, 12.337], [3.38, 8.829, 8.501], [7.637, 2.713, 5.993], [5.562, 8.797, 9.959], [6.4, 2.0, 12.82], [1.472, 2.885, 6.054], [4.112, 5.837, 11.536], [7.42, 9.478, 11.626], [6.164, 8.48, 11.436], [0.607, 7.782, 6.187], [2.744, 5.064, 11.141], [0.201, 0.11, 6.308], [8.732, 10.227, 11.061], [6.145, 4.277, 11.684], [2.279, 1.0, 12.412], [2.834, 8.977, 14.421], [0.308, 0.971, 14.492], [1.792, 2.91, 7.645], [9.182, 0.542, 5.997], [5.626, 5.636, 10.988], [7.836, 2.149, 9.48], [9.522, 5.233, 7.406], [6.329, 2.224, 10.029], [1.969, 1.87, 9.998], [10.381, 8.952, 8.742], [7.81, 1.194, 6.493], [5.103, 0.162, 6.53], [3.623, 8.076, 7.076], [0.333, 3.899, 9.448], [8.665, 1.281, 10.579], [5.194, 0.178, 8.137], [0.514, 9.245, 5.473], [6.644, 5.122, 7.08], [0.252, 3.848, 5.581], [9.777, 5.136, 5.819], [9.821, 10.236, 14.016], [1.571, 5.576, 18.692], [8.309, 4.967, 5.097], [3.887, 7.961, 16.68], [5.051, 8.469, 21.815], [5.052, 5.75, 21.63], [1.554, 7.004, 23.212], [1.553, 5.751, 21.63], [6.616, 4.88, 16.255], [4.779, 5.631, 19.44], [5.049, 1.749, 23.204], [7.283, 9.561, 19.96], [3.299, 0.456, 23.568], [0.3, 3.986, 14.568], [6.8, 9.587, 22.101], [-0.199, 4.342, 22.118], [1.548, 3.224, 21.822], [7.084, 10.164, 16.248], [6.797, 2.896, 23.638], [8.548, 1.749, 23.206], [8.55, 3.227, 21.825], [1.134, 3.249, 17.4], [4.328, 1.261, 16.4], [8.917, 3.5, 17.184], [6.8, 8.151, 23.634], [1.544, 0.5, 21.617], [8.554, 5.755, 21.636], [8.547, 0.502, 21.617], [1.552, 8.471, 21.814], [3.347, 4.3, 20.057], [-0.202, 2.896, 23.64], [5.049, 0.498, 21.616], [4.686, 2.472, 18.034], [3.3, 4.339, 22.111], [7.964, 7.778, 19.177], [4.426, 6.318, 14.86], [1.646, 3.412, 19.332], [3.302, 8.152, 23.633], [1.433, 7.098, 19.874], [7.639, 6.617, 16.105], [4.819, 1.14, 19.566], [6.654, 8.19, 15.32], [8.29, 0.799, 17.562], [5.051, 7.003, 23.213], [6.818, 1.76, 19.626], [3.483, 7.181, 19.924], [8.293, 5.937, 14.276], [6.797, 0.454, 23.573], [3.304, 5.708, 23.585], [7.961, 6.002, 18.11], [3.473, 9.928, 19.973], [1.892, 8.549, 18.516], [3.301, 9.587, 22.097], [6.38, 4.492, 19.761], [5.169, 10.198, 15.389], [6.802, 5.708, 23.591], [5.35, 10.316, 18.104], [8.552, 8.474, 21.823], [-0.026, 1.619, 19.107], [8.577, 0.638, 19.561], [5.051, 3.223, 21.819], [-0.191, 5.708, 23.594], [1.547, 1.749, 23.205], [-0.124, 4.172, 19.993], [4.205, 8.616, 18.597], [4.767, 8.385, 14.552], [9.718, 6.686, 16.227], [-0.198, 9.589, 22.099], [-0.204, 0.454, 23.574], [8.554, 7.006, 23.219], [1.452, 0.1, 19.101], [6.8, 4.341, 22.116], [-0.268, 9.746, 20.002], [3.298, 2.897, 23.634], [-0.195, 8.152, 23.632], [-0.177, 6.112, 14.235], [5.073, 8.666, 12.6], [1.582, 8.864, 16.182], [5.841, 7.417, 18.982], [7.949, 8.59, 17.415], [3.571, 2.512, 15.031], [0.365, 10.314, 17.252], [2.838, 0.121, 17.194], [0.077, 8.845, 14.397], [5.813, 3.81, 14.323], [1.955, 6.473, 15.875], [-0.364, 1.815, 16.733], [2.13, 4.231, 12.362], [9.948, 7.116, 19.397], [1.767, 2.686, 13.88], [4.199, 2.488, 11.386], [6.335, 1.807, 16.142], [1.812, 9.099, 12.302], [8.442, 10.452, 14.815], [6.798, 3.34, 17.828], [2.71, 1.706, 19.514], [10.022, 5.269, 18.01]]}, "run_times": ["melt and quench of 2 cells with the learned potential PET-MAD, 64 runs (166 atoms): 2,033 to 5,588 s each on 4 vCPUs (AMD EPYC, Intel Xeon).", "r²SCAN relaxation, 128 runs (166 atoms): 487 to 14,001 s each on 16 vCPUs (AMD EPYC, Intel Xeon).", "HSE06 single point, 4 runs (166 atoms): 531 to 1,068 s each on 16 vCPUs (AMD EPYC, Intel Xeon)."]}